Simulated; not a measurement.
{"formula": "Sr3Ag2Sn4", "space_group": "C2/m", "property": "relaxed structure and formation energy", "method": {"name": "r²SCAN", "program": "dft", "known_error": "On alloys and other crystals with few anions or none in our tests, it missed measured formation enthalpies by 0.05 eV per atom and volumes by 1.5% on average. Its competing phases and elements may have used any of our builds. Put on one zero, their energies agreed within 0.13 meV per atom in nine of ten, but about one magnetic run in fifty ended in another state."}, "notes": ["The values with spin–orbit coupling rest on a further run, with no atom moved. All the others leave it out.", "The hull is built from a list of measured and predicted phases of these elements, in the same method. Most of those were relaxed by a learned potential and then loosely by DFT, which in a few left the potential's cell as it was.", "In our tests the cohesive energies of 22 transition metals missed by 0.4 eV per atom on average, and a compound carries its elements' errors in proportion.", "The states at the Fermi level are averaged over about 0.1 eV.", "A label such as Sr1 counts that element's sites, in the structure's order.", "The formation energy is relative to fcc Sr (ferromagnetic in r²SCAN, unlike the real metal; the moments lower that metal by about 8 meV per Sr atom), fcc Ag and grey Sn.", "Our list of phases has no other structure of this formula, so none was compared.", "r²SCAN puts grey tin, the reference for Sn, about 0.1 eV per atom too far below white tin, the metal (against the real difference in Mehl et al., arXiv:2010.07168). So a metal's formation energy can be about 0.1 eV too high for each Sn atom, as our fit to measured intermetallics also finds, with a wide scatter. That changes its energy above the hull only where elemental Sn is a competing phase."], "structure": {"cell": {"a": 11.868, "b": 4.85, "c": 9.406, "beta": 104.13}, "sites": [["Sr", "2a", 0, 0, 0], ["Sr", "4i", 0.3715, 0, 0.3084], ["Ag", "4i", 0.3159, 0, 0.6431], ["Sn", "4i", 0.0888, 0, 0.4139], ["Sn", "4i", 0.2908, 0, 0.9337]], "relaxed_in": "r²SCAN", "before_relaxation": {"source": "a calculated one from the Alexandria database", "space_group": "C2/m", "cell": {"a": 11.95, "b": 4.881, "c": 9.404, "beta": 103.82}, "sites": [["Sr", "2a", 0, 0, 0], ["Sr", "4i", 0.3743, 0, 0.3058], ["Ag", "4i", 0.3089, 0, 0.634], ["Sn", "4i", 0.0858, 0, 0.4081], ["Sn", "4i", 0.2916, 0, 0.9319]]}}, "values": {"formation_energy_eV_per_atom": -0.567, "energy_above_hull_meV_per_atom": 19, "cohesive_energy_eV_per_atom": 3.25, "band_gap_eV": 0.0, "states_at_fermi_level_per_eV_per_atom": 0.39, "unenhanced_sommerfeld_coefficient_mJ_per_K2_per_mol_of_atoms": 0.91, "density_g_per_cm3": 6.03, "volume_Å3_per_atom": 29.17, "magnetic_order": "none", "formation_energy_with_spin_orbit_eV_per_atom": -0.569, "band_gap_with_spin_orbit_eV": 0.0, "states_at_fermi_level_with_spin_orbit_per_eV_per_atom": 0.39, "dimensions_of_bonding": 3, "is_polar": false, "nearest_neighbours_Å": {"Ag–Sn": 2.78, "Sr–Ag": 3.37, "Sr–Sn": 3.42}, "neighbours": {"Sr1": "8 Sn (4 at 3.42, 2 at 3.65 and 2 at 3.78 Å), 4 Ag at 4.28 Å and 4 Sr at 4.33 Å", "Sr2": "4 Ag (1 at 3.37, 2 at 3.40 and 1 at 3.63 Å), 8 Sn at 3.42 to 3.72 Å and 3 Sr (1 at 4.11 and 2 at 4.33 Å)", "Ag": "4 Sn (2 at 2.78, 1 at 2.82 and 1 at 3.01 Å) and 4 Sr (1 at 3.37, 2 at 3.40 and 1 at 3.63 Å)", "Sn1": "3 Ag (2 at 2.78 and 1 at 3.01 Å), 1 Sn at 2.96 Å and 6 Sr at 3.50 to 3.78 Å", "Sn2": "1 Ag at 2.82 Å, 2 Sn at 2.99 Å and 6 Sr (3 at 3.42, 2 at 3.55 and 1 at 3.65 Å)"}, "shortest_distances_of_other_pairs_Å": {"Ag–Ag": 3.68}, "lowest_mixture_of_other_formulas": [{"formula": "SrAgSn", "space_group": "Imm2", "share_of_atoms": 0.667, "formation_energy_eV_per_atom": -0.578, "structure_is_by_analogy": true}, {"formula": "SrSn2", "space_group": "P6_3mc", "share_of_atoms": 0.333, "formation_energy_eV_per_atom": -0.604, "structure_is_by_analogy": true}], "energy_above_that_mixture_meV_per_atom": 19}, "notes_on_the_results": {"notes": ["DFT reaches this structure both by itself and after a learned potential has taken the relaxation's first steps. No distortion of lower symmetry was looked for, except any that an order of spins or orbitals brings, so the crystal may be unstable against one.", "The relaxed crystal is itself among the listed phases, one from Alexandria.", "No moments survive from a start with parallel spins."]}, "run_times": {"relaxation_and_ground_state": ["The learned potential PET-MAD, first guess at the structure, which DFT may not use (9 atoms): 9 s on 4 vCPUs (Intel Xeon).", "r²SCAN single point, 4 runs (9 atoms): from 14 s (120 k-points, light settings) to 21 s (120 k-points, spin-polarised, light settings) on 4 vCPUs (AMD EPYC), summing to 68 s.", "r²SCAN single point (9 atoms, 400 k-points): 12 s on 16 vCPUs (AMD EPYC).", "r²SCAN relaxation, 3 runs (9 atoms): from 9 s (60 k-points, 5 steps) to 20 s (180 k-points, 6 steps) on 16 vCPUs (AMD EPYC), summing to 43 s.", "r²SCAN single point with band energies (9 atoms, 192 k-points, bands at 252 k-points): 14 s on 16 vCPUs (AMD EPYC).", "r²SCAN single point with density of states (9 atoms, 81 k-points, 648-point k-mesh for the density of states): 12 s on 16 vCPUs (AMD EPYC).", "r²SCAN+SOC single point with density of states (9 atoms, 81 k-points, 648-point k-mesh for the density of states): 43 s on 16 vCPUs (AMD EPYC).", "Together these used 38 vCPU-minutes."]}}